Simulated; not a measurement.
{"formula": "Pd2Si", "space_group": "P-62m", "property": "sound speeds, the Debye temperature, and rough estimates of the thermal conductivity", "method": {"name": "Christoffel's equation for sound, starting from the crystal as relaxed in optB88-vdW", "program": "VASP 6.6.1", "run_in": "optB88-vdW", "by_quantity": ["Debye temperature, longitudinal speed of sound, transverse speed of sound: optB88-vdW, from the elastic constants"], "in_general": "The elastic constants, from strained cells in the ground state's own method, give the speeds and the Debye temperature. Cahill's model gives the conductivity of a glass, and Slack's formula a rough one for the crystal, with no scattering calculated and the anharmonicity guessed from Poisson's ratio. In our test on 51 measured crystals, with r²SCAN's elastic constants, Slack's was typically off by a factor of 2.6, either way. The ground state's own program gives the stresses. Our own scripts fit the elastic constants to them, and apply the published formulas."}, "values": {"longitudinal_sound_speed_of_a_polycrystal_in_km/s": 5.04, "shear_sound_speed_of_a_polycrystal_in_km/s": 2.21, "Debye_mean_of_the_sound_speeds_in_km/s": 2.43, "highest_sound_speed_in_any_direction_in_km/s": 5.41, "lowest_sound_speed_in_any_direction_in_km/s": 1.69, "acoustic_impedance_of_a_polycrystal_in_MRayl": 46.3, "Debye_temperature_from_the_elastic_constants_in_K": 296, "least_lattice_thermal_conductivity_at_300_K_by_Cahill's_model_in_W/(m_K)": 0.8, "lattice_thermal_conductivity_at_300_K_by_Slack's_formula_in_W/(m_K)": null}, "structure": {"cell": {"a": 6.527, "c": 3.54}, "sites": [["Pd", "3f", 0.3935, 0, 0], ["Pd", "3g", 0.7343, 0, 0.5], ["Si", "1a", 0, 0, 0], ["Si", "2d", "1/3", "2/3", 0.5]], "relaxed_in": "optB88-vdW", "starting_structure": "a measured one from the Crystallography Open Database"}, "notes_on_the_results": {"notes": ["Sound, from the elastic constants by VASP's optB88-vdW: in a polycrystal 5.04 km/s lengthwise and 2.21 in shear, from a bulk modulus of 174 GPa, a shear modulus of 45.1 GPa and a density of 9.19 g/cm³. Its acoustic impedance is 46.3 MRayl.", "The three waves' speeds in km/s are 4.93, 3.11 and 1.76 along a; 4.53, 3.11 and 3.11 along c. Over all directions they range from 1.69 to 5.41.", "Debye temperature: 296 K, from a mean speed of 2.43 km/s, which is over the single crystal's directions and weights the slowest waves most.", "Cahill's model gives 0.80 W/(m K) at 300 K for the conductivity that its lattice would have as a glass, which is roughly the least that it could have.", "In optB88-vdW it is a metal, whose electrons carry and scatter heat, so Slack's estimate is left out."]}, "run_times": {"this_calculation": ["The learned potential PET-OMat, finite-difference Hessian to precondition DFT's relaxation, 4 runs (9 atoms): 11 to 12 s each on 4 vCPUs (AMD EPYC), summing to 45 s.", "VASP, optB88-vdW relaxation in a fixed cell for the elastic constants, 4 runs (9 atoms, 1,296 k-points): from 5.7 min (2 steps) to 25 min (4 steps) on 16 vCPUs (AMD EPYC), summing to 57 min.", "Together these used 15 vCPU-hours."]}}